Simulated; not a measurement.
{"formula": "Y4Ir7Ge6", "space_group": "Im-3m", "property": "orbital make-up of the electronic states", "method": {"name": "r²SCAN, with Löwdin's projections of the states", "program": "our DFT code", "known_error": "In our tests on 61 crystals, our DFT code and VASP agreed within 0.05 eV on a centre and 1 point on a share nine times in ten, but another choice of orbitals often changes a share by 10 to 60% of itself, and typically moves a centre by 0.1 eV, or by 0.3 for an early metal's d and 0.7 for a metal's p."}, "notes": ["Our DFT code projects the states on free atoms' orbitals, made orthogonal by Löwdin's method, and our own script averages over energy, so counts and shares are approximate.", "A shell's centre is the mean energy of the middle 80% of its filled states, over all its element's atoms, and its marks are the means around their 10% and 90% points. Its count includes its share of the bonds, so a formally empty shell has one too.", "Energies are from the Fermi level, and states are counted down to −12 eV, or −17 for Y 4d, Ge 4s and Ge 4p. A shell may have gaps between its marks, so its centre is a mean and needn't be a level. Weight in a distant band can pull a mark far out, and the centre too.", "Densities of states are of both spins, and are converged to about 5%, except beside narrow peaks and in dips. Those at the Fermi level are averaged over about 0.1 eV, so beside a steep edge they take in its tail.", "The rest of the states lies in shells that aren't named, such as most elements' outer s, or in no orbital, as between the atoms. Most metals' empty p shells aren't projected on, so their neighbours' counts and shares take in part of that weight.", "The d shell of Y is wide enough to take in part of the neighbours' states, so its weight in the filled states and at the Fermi level can be too high.", "These states are calculated without spin–orbit coupling, which would split Ir 5d."], "values": {"filled_shells": {"Y 4d": {"electrons_per_atom": 2.1, "centre_eV": -3.44, "lower_mark_eV": -8.0, "upper_mark_eV": -0.9}, "Ir 5d": {"electrons_per_atom": 8.0, "centre_eV": -2.97, "lower_mark_eV": -5.2, "upper_mark_eV": -1.1}, "Ge 4s": {"electrons_per_atom": 1.3, "centre_eV": -9.42, "lower_mark_eV": -11.1, "upper_mark_eV": -4.7}, "Ge 4p": {"electrons_per_atom": 2.9, "centre_eV": -3.73, "lower_mark_eV": -6.4, "upper_mark_eV": -1.0}}, "states_at_the_fermi_level_per_eV_per_atom": 0.3, "mean_states_per_eV_per_atom_in_ranges_from_the_fermi_level": {"−1.5 to 0 eV": 0.6, "−0.3 to 0 eV": 0.33, "0 to 0.3 eV": 0.32, "0 to 1.5 eV": 0.27}, "shares_at_the_fermi_level_percent": {"Ir 5d": 47, "Y 4d": 28, "Ge 4p": 15, "Ge 4s": 1, "the rest": 10}, "states_at_the_fermi_level_per_eV_per_atom_of_its_element": {"Y 4d": 0.36, "Ir 5d": 0.35, "Ge 4s": 0.008, "Ge 4p": 0.13}}, "structure": {"cell": {"a": 8.36}, "sites": [["Y", "8c", 0.25, 0.25, 0.25], ["Ir", "2a", 0, 0, 0], ["Ir", "12d", 0.25, 0, 0.5], ["Ge", "12e", 0.32, 0, 0]], "relaxed_in": "r²SCAN", "starting_structure": "a calculated one from the Open Quantum Materials Database"}, "ground_state": {"method": "r²SCAN", "program": "our DFT code", "energy_above_hull_meV_per_atom": 0, "magnetic_order": "none"}, "notes_on_the_results": {"notes": ["Within 1.5 eV of the Fermi level the density of states, per eV and atom and averaged over about 0.1 eV, is highest (1.26) at −1.35 eV. Within 1.5 eV of the Fermi level it is lowest (0.098) at +0.65 eV."]}, "run_times": {"this_property": ["Our DFT code, r²SCAN single point with density of states (17 atoms, 6×6×6 k-mesh, 11×11×11 k-mesh for the density of states): 16 s on 16 vCPUs (AMD EPYC)."]}}